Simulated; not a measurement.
{"material": "amorphous Ta₅₂Mo₃₈Ni₁₀", "nominal_atomic_percent": {"Mo": 38.0, "Ni": 10.0, "Ta": 52.0}, "how_its_cells_were_made": "The learned potential PET-MAD-S 1.6 cooled 6 melts of about 100 atoms (starting temperature 2500 to 2700 K) at 20 to 59 K/ps, with its pressure corrected to DFT's, to 45% of their starting temperature, and then to 300 K in a few ps. VASP, in r²SCAN at one k-point, without spin, then relaxed each glass's atoms and volume at 0 K. So fast a quench leaves more disorder than a real glass has, and the composition may really crystallise or unmix.", "cell": "Number 6 of 6. One cell's values scatter about the glass's.", "atoms_in_the_cell": {"Mo": 38, "Ni": 10, "Ta": 52}, "structure": {"method": "A learned potential's quench, relaxed in r²SCAN by VASP.", "cubic_cell_side_angstrom": 11.889, "positions_angstrom": {"Mo": [[1.05, 2.03, 2.42], [3.94, 10.45, 2.69], [7.8, 2.99, 7.93], [9.71, 8.87, 5.39], [10.79, 1.0, 1.85], [0.04, 9.27, 7.62], [2.38, 10.67, 9.46], [3.3, 0.86, 1.64], [11.81, 4.23, 1.27], [11.49, 2.79, 10.9], [5.54, 10.97, 10.24], [11.74, 7.18, 0.94], [6.19, 6.94, 8.03], [9.0, 3.11, 10.02], [11.65, 11.5, 9.52], [5.66, 6.61, 10.96], [1.35, 2.51, 6.87], [2.17, 5.28, 1.61], [5.01, 10.68, 5.28], [9.06, 1.44, 6.08], [8.61, 8.82, 7.63], [5.92, 3.74, 9.78], [1.03, 11.73, 7.05], [7.65, 10.97, 5.67], [3.91, 4.63, 11.2], [8.28, 1.66, 3.71], [7.13, 7.19, 2.34], [7.07, 1.51, 11.05], [1.72, 7.66, 5.5], [9.71, 5.85, 1.84], [5.63, 11.74, 0.79], [3.33, 5.5, 4.42], [1.81, 5.19, 6.61], [1.37, 3.46, 4.48], [10.27, 11.1, 6.88], [2.1, 2.89, 11.85], [9.82, 9.82, 9.73], [7.9, 10.38, 11.65]], "Ni": [[3.21, 3.35, 2.62], [1.68, 4.15, 9.22], [5.79, 1.24, 8.72], [1.22, 9.38, 1.18], [11.89, 10.26, 5.12], [10.1, 5.28, 11.27], [6.97, 2.21, 1.69], [2.94, 9.56, 7.32], [9.24, 8.67, 2.36], [3.61, 3.08, 5.87]], "Ta": [[5.97, 1.39, 6.23], [7.83, 3.79, 5.37], [5.77, 0.62, 3.39], [10.66, 10.17, 0.84], [7.17, 8.75, 9.85], [1.53, 7.34, 8.51], [4.82, 5.81, 1.98], [0.68, 8.98, 10.65], [9.27, 3.01, 0.85], [8.36, 0.19, 1.54], [11.2, 6.89, 6.52], [9.9, 11.0, 3.74], [8.58, 6.0, 6.98], [2.43, 10.13, 4.98], [10.49, 7.28, 9.47], [8.05, 11.82, 8.63], [1.51, 1.62, 9.31], [0.28, 5.79, 3.83], [6.96, 8.43, 5.54], [7.55, 4.45, 2.75], [5.51, 8.73, 0.72], [0.81, 5.68, 10.88], [5.23, 3.34, 3.97], [3.94, 1.14, 10.67], [5.39, 4.6, 6.85], [2.98, 0.99, 4.56], [9.2, 6.3, 4.36], [7.2, 4.77, 0.09], [6.18, 5.99, 4.73], [3.79, 3.01, 8.38], [7.0, 9.99, 2.98], [8.12, 5.76, 9.63], [10.29, 3.46, 3.52], [4.15, 7.49, 6.57], [8.68, 7.58, 0.02], [4.96, 2.92, 0.87], [3.71, 5.78, 8.93], [10.74, 1.77, 8.08], [0.92, 11.19, 2.81], [3.22, 10.29, 0.1], [2.92, 7.32, 11.78], [5.77, 10.11, 7.72], [11.52, 8.46, 3.35], [1.04, 0.23, 11.86], [3.58, 0.28, 7.52], [11.61, 1.16, 4.92], [4.18, 8.53, 9.58], [11.18, 4.71, 8.61], [10.71, 4.03, 6.07], [4.8, 8.19, 3.77], [9.75, 0.58, 10.98], [2.35, 7.81, 2.73]]}}, "density": {"method": "The volume that VASP's r²SCAN gave after the learned potential's quench.", "known_error": "Against 31 measured amorphous metals it was 3% high on average, and its root-mean-square error in a change was 9%.", "g_per_cm3": 13.5}, "resistivity": {"method": "Calculated by the Kubo–Greenwood formula, in r²SCAN without spin, by our plane-wave PAW DFT code, at 500 eV on a shifted 3×3×3 mesh. The formula's delta function is broadened to a half-width of 0.1 eV at 1/e of its height. The conductivity is averaged over the axes. The structure is VASP's relaxed one, with no thermal motion, so the temperature enters only by the Fermi function. Spin–orbit coupling, localisation beyond the cell, and a real sample's impurities, voids and surfaces are left out.", "known_error": "It narrowly missed our bar on 93 measured amorphous metals with under 40% of Mn, Fe and Co. It was about 10% low on average, and the root-mean-square error of the logarithm was 26% (32% among films), against 53% for one constant. By a split made afterwards, the 71 that are based on transition metals give 21% against 28%, with 83% of clearly different pairs in the right order, where our bar is 85%. All ten that measure over 300 µΩ cm came out at 0.4 to 0.7 of that. Only one of the 93 held nitrogen, and none was a boride or phosphide of an early transition metal.", "at_300_k_microohm_cm": 120.0, "at_other_broadenings_microohm_cm": {"0.05 eV": 113.0, "0.2 eV": 126.0, "0.4 eV": 127.0}, "notes_on_the_results": {"cautions": ["Among the checked alloys that were calculated at 100 to 200 µΩ cm, one constant did as well as this method (22%), so a small difference from another such alloy may not be real."]}}, "density_of_states": {"method": "Our sums over the same levels, in r²SCAN without spin, by our plane-wave PAW DFT code, each broadened by exp(−x²/s²) with s = 0.15 eV, and counting both spins.", "known_error": "It wasn't checked against measurements. A measured Sommerfeld coefficient is larger than the bare one, by the electrons' coupling to vibrations and spins.", "at_the_fermi_level_per_ev_and_atom": 0.86}, "run_times": ["r²SCAN ground state and Kubo–Greenwood sums in our DFT code (100 atoms): 357 s on 16 vCPUs (AMD EPYC)."]}